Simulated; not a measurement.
{"formula": "AgHgSI", "space_group": "P2_12_12_1", "property": "lattice thermal conductivity", "of": {"temperature_K": 300}, "method": {"name": "the phonons' Boltzmann equation with three-phonon, four-phonon and isotope scattering, and wave-like tunnelling between branches, on forces from r²SCAN+rVV10", "program": "The DFT code, phono3py 4.13 and FourPhonon 1.3, with our own scripts for the force constants", "known_error": "In our tests near 300 K, some in PBEsol, crystals that were too anharmonic for this method or had imaginary modes came out at 0.3 to 4 times the measured value."}, "notes": ["The crystal is taken as perfectly ordered, and any mixing of its elements on one kind of site, as in a solid solution, would usually lower the conductivity, and greatly if their masses differ widely.", "Wavevectors q are in the reciprocal axes of the conventional cell.", "The values leave out spin–orbit coupling.", "The remaining notes are on the crystal's structure and ground state.", "r²SCAN+rVV10 puts Cu's and Ag's filled d levels too high, so such a compound's gap is typically 0.6 to 1.1 eV too narrow, and can close."], "caution": "Some of these results are doubtful; see the notes after them.", "values": {"conductivity_W_per_m_K": null}, "structure": {"cell": {"a": 7.089, "b": 7.693, "c": 8.456}, "sites": [["Ag", "4a", 0.1069, 0.1722, 0.3957], ["Hg", "4a", 0.2515, 0.7287, 0.4851], ["S", "4a", 0.0004, 0.3604, 0.1549], ["I", "4a", 0.0097, 0.3837, 0.6486]], "relaxed_in": "r²SCAN+rVV10", "starting_structure": "a calculated one from the Materials Project"}, "ground_state": {"method": "r²SCAN+rVV10", "program": "dft", "energy_above_hull_meV_per_atom": 0, "magnetic_order": "none"}, "notes_on_the_results": {"notes": ["The conductivity isn't settled, since at 300 K the calculated widths of its phonons are on average 9.8% of their frequencies, and we trust this perturbation theory only up to 8%. Without four-phonon scattering, whose calculated rates are unsure once they are so high, the mean width would be 5.7%. The fitted force constants give no imaginary phonon.", "The solution itself came to 0.30 W/(m K), as a mean over directions. That and the figures below may be far off, and count as no values. In our tests, crystals that were too anharmonic mostly came out at 0.4 to 0.9 times their measured conductivities, but CuI at 4 times. The force constants were fitted to the forces in 86 randomly displaced supercells, with Born charges found by perturbation theory with r²SCAN.", "By direction, the solution came to 0.46 W/(m K) along a, 0.20 along b and 0.25 along c.", "The heat capacity is 1.37 MJ/(m³ K). In displacements as large as classical thermal motion's, the cubic forces are 23% of the harmonic ones. The strongest bonds set that figure, which says little of a loosely held atom. Over all the modes, most of which carry little heat, the phonons' widths are on average 9.8% of their frequencies, and would be 5.7% without four-phonon scattering. Four-phonon collisions make 35% of the scattering of those that carry the heat.", "Half of the heat is carried by phonons below 17 cm⁻¹, and nine tenths below 76, in a spectrum that reaches 360 and whose widest gap runs from 129 to 206. Half is carried by free paths of over 4.3 nm, in modes that hold 1.3% of the heat capacity. Half is carried by phonons that are faster than 0.84 km/s, and half by those that live longer than 4.6 ps. These medians follow whichever modes still carry the heat, so more scattering can raise them. Those figures are of the mean over directions. In the worst one, half of the heat is carried by modes that hold 0.27% of the heat capacity, and the carriers' velocities have a median component that way of 0.64 km/s, and their lifetimes a median of 7.3 ps. In the best, those are 1.6%, 0.74 km/s and 2.6 ps.", "By frequency, in steps of 50 cm⁻¹ from zero, the shares of the heat are 83, 10, 0, 0, 2 and 1%, with 4% above 300. By branch, counted from the lowest at each wavevector, the first 6 carry 19, 25, 12, 5, 3 and 1%, and the other 42 together 35%.", "These are the 8 modes with the largest shares of the heat on this mesh of 441 wavevectors, each with its number of equivalent wavevectors, its frequency, speed and lifetime, and their joint share: branch 2 at q = (1/9, 0, 1/7), ×4, 10 cm⁻¹, 1.3 km/s, 27 ps, 3.0%; branch 3 at q = (0, 0, 1/7), ×2, 12 cm⁻¹, 2.1 km/s, 15 ps, 2.7%; branch 2 at q = (1/9, 1/7, 1/7), ×8, 12 cm⁻¹, 1.2 km/s, 14 ps, 2.5%; branch 3 at q = (1/9, 0, 0), ×2, 15 cm⁻¹, 2.7 km/s, 8.4 ps, 2.2%; branch 2 at q = (1/9, 1/7, 0), ×4, 10 cm⁻¹, 1.2 km/s, 20 ps, 2.0%; branch 4 at q = (1/9, 1/7, 0), ×4, 19 cm⁻¹, 2.0 km/s, 6.2 ps, 1.9%; branch 2 at q = (1/9, 0, 0), ×2, 5 cm⁻¹, 1.0 km/s, 49 ps, 1.8%; branch 2 at q = (0, 0, 1/7), ×2, 5 cm⁻¹, 0.88 km/s, 56 ps, 1.8%. The modes nearest Γ also stand for the longer waves that the mesh misses, so their shares, and those of the lowest frequencies, depend on the mesh. The four-phonon rates are sampled at random, so the lifetime and share of a mode that is scattered mostly that way can be far off.", "It would be 38% higher without four-phonon scattering, 1% higher with one isotope of each element, and the same by relaxation times. Tunnelling between modes gives 40% of it, or 0.12 W/(m K), which is left out of the shares of the heat above. Our own correction for the longest sound waves, which phono3py's mesh samples poorly, gives 7% of the conductivity. In grains of 100 nm, whose walls scatter every phonon, it is 0.28 W/(m K), or 93% as much. That includes 0.12 W/(m K) of tunnelling, which was calculated again with the walls' scattering added to the modes' widths. Of the heat in those grains, tunnelling aside, half is carried below 19 cm⁻¹ and nine tenths below 82, and the lowest three branches carry 52%. With tunnelling, the conductivity within such a grain is 0.43 W/(m K) along a, 0.19 along b and 0.22 along c. Tunnelling isn't calculated again for the mean values without four-phonon scattering and with one isotope of each element, but is held at 0.12 W/(m K).", "By the fitted force constants, the lowest optical mode at Γ is 17 cm⁻¹, moving the atoms mostly along c, with 38% of its kinetic energy on Hg, 37% on Ag and 20% on I; and the lowest mode of the waves that double the cell, at q = (0, 1/2, 0), is 12 cm⁻¹, moving the atoms mostly along c, with 36% of its kinetic energy on Ag, 33% on Hg and 26% on I. Under 40 cm⁻¹ the fit can be off by tens of cm⁻¹, and can hide a weak instability. A mode can be low because its atoms are heavy, so these shares needn't show which atom is held most loosely.", "At 300 K its phonons are strongly damped. Heat then also shifts their frequencies, which is left out, and can change the value by a third or more.", "A separate calculation of its harmonic spectrum, by frozen waves, found no imaginary mode at its own wavevectors."]}, "run_times": {"this_property": ["Drawing of randomly displaced supercells: 2 s on 4 vCPUs (AMD EPYC).", "r²SCAN+rVV10 single point, 90 runs: from 7 s (48 atoms, 4 k-points) to 86 s (80 atoms, 9 k-points) on 16 vCPUs, summing to 45 min.", "r²SCAN DFPT permittivity and Born charges with their ground state (16 atoms, 36 k-points, further k-points of its own for the field's response): 2.9 min on 16 vCPUs (Intel Xeon).", "phono3py and FourPhonon, phonon Boltzmann transport with three-phonon scattering and randomly sampled four-phonon processes, after a fit of force constants to given forces (16 atoms, 441 three-phonon q-points): 3.4 min on 16 vCPUs (AMD EPYC).", "Together these used 14 vCPU-hours."]}}